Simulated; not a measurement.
{"formula": "FePS3", "space_group": "C2/m", "property": "relaxed structure and ground state", "method": {"name": "PBEsol", "program": "dft", "in_general": "The crystal is relaxed with density functional theory in a plane-wave PAW code, using PBEsol, a GGA functional, with spin. DFT starts from a learned potential's guess (PET-MAD or PET-OMat) where that lies near the starting structure, and from the starting structure too where the guess goes far. A few collinear magnetic orders are tried wherever a moment survives, and the relaxation keeps the starting symmetry unless such an order lowers it. All this is at 0 K, for perfectly ordered crystals, without zero-point energy, spin–orbit coupling, a Hubbard U or long-range dispersion forces."}, "structure": {"cell": {"a": 5.719, "b": 9.884, "c": 6.198, "beta": 108.85}, "sites": [["Fe", "4g", 0, 0.1667, 0], ["P", "4i", 0.4341, 0, 0.8167], ["S", "4i", 0.2138, 0, 0.2304], ["S", "8j", 0.2649, 0.315, 0.2288]], "relaxed_in": "PBEsol", "starting_structure": "a measured one from the Crystallography Open Database", "before_relaxation": {"space_group": "C2/m", "cell": {"a": 5.934, "b": 10.28, "c": 6.772, "beta": 107.2}, "sites": [["Fe", "4g", 0, 0.1672, 0], ["P", "4i", 0.4429, 0, 0.8292], ["S", "4i", 0.2508, 0, 0.2474], ["S", "8j", 0.2481, 0.3341, 0.2479]]}}, "values": {"volume_Å3_per_atom": 16.58, "density_g_per_cm3": 3.67, "formation_energy_eV_per_atom": -0.319, "band_gap_eV": 0.0, "magnetic_order": "none"}, "measured": ["Measured at an unlisted temperature: a = 5.934 Å, b = 10.280 Å, c = 6.772 Å and β = 107.20° (Klingen et al., Zeitschrift für anorganische und allgemeine Chemie 401, 97, 1973; COD 1527654). The relaxed volume is 16.0% smaller. In the measured cell, the relaxed fractional coordinates put every atom within 0.27 Å of its measured place. One Fe atom's 6 nearest S in the measured crystal lie at a mean of 2.55 Å, and in the relaxed one the same atoms lie at a mean of 2.26 Å. One P atom's 3 nearest S in the measured crystal lie at a mean of 2.03 Å, and in the relaxed one the same atoms lie at a mean of 2.12 Å. Either the calculation or the measurement may be at fault, since published coordinates are often much less sure than the cell."], "notes_on_the_results": {"notes": ["Relaxed FePS₃: space group C2/m, 10 atoms in the primitive cell, 16.58 Å³ per atom, 3.67 g/cm³", "Neighbours: Fe has 6 S (4 at 2.25 and 2 at 2.26 Å) [FeS₆ octahedron, angles 86 to 99°]. P has 3 S (2 at 2.12 and 1 at 2.13 Å) and 1 P at 2.15 Å. S1 has 1 P at 2.13 Å and 2 Fe at 2.26 Å. S2 has 1 P at 2.12 Å and 2 Fe at 2.25 Å. The shortest Fe–Fe distance is 3.30 Å.", "The strongest bonds, judged by their lengths, form layers, and the shortest contact between those is P–S at 3.44 Å.", "DFT ends in this structure both from the starting structure and from a learned potential's guess.", "Formation energy: −0.319 eV per atom, from hcp Fe (space group P6_3/mmc, antiferromagnetic in PBEsol, unlike the real metal; PBEsol puts this form 37 meV per atom lower than bcc Fe), black P (space group Cmce; measured enthalpies usually start from red P or else from white P, which lies higher) and orthorhombic S₈ (space group Fddd).", "Magnetism: no moments.", "This is the lowest state found from 25 collinear starts. With each relaxed and with the full k-points, this state lies 285 meV per Fe below parallel spins.", "Band gap (PBEsol): none, as the valence and conduction bands overlap, by at least 0.04 eV. The density of states at the Fermi level, averaged over about 0.1 eV, is 0.22 per eV per atom."]}, "run_times": {"this_calculation": ["PBEsol single point, 16 runs (10 atoms): from 4 s (180 k-points, light settings) to 41 s (192 k-points, spin-polarised, light settings) on 4 vCPUs (AMD EPYC), summing to 4.7 min.", "PBEsol single point, 18 runs (spin-polarised, light settings): from 6 s (20 atoms, 96 k-points) to 36 s (40 atoms, 48 k-points) on 16 vCPUs, summing to 3.5 min.", "PBEsol relaxation, 10 runs: from 10 s (10 atoms, 567 k-points, 2 steps) to 12 min (20 atoms, 147 k-points, spin-polarised, 19 steps) on 16 vCPUs, summing to 22 min.", "PBEsol single point with band energies, 2 runs (10 atoms, 256 k-points): 6 s (bands at 398 k-points) and 38 s (bands at 1,382 k-points) on 16 vCPUs.", "PBEsol single point with band energies, 2 runs (10 atoms, 256 k-points): 6 s (bands at 10 k-points) and 7 s (bands at 27 k-points) on 4 vCPUs (AMD EPYC).", "Together these used 7.3 vCPU-hours."]}}